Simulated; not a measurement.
{"formula": "ScMg5Au6", "space_group": "Immm", "property": "relaxed structure and formation energy", "method": {"name": "r²SCAN", "program": "our DFT code", "known_error": "On alloys and other crystals with few anions or none in our tests, it missed measured formation enthalpies by 0.05 eV per atom and volumes by 1.5% on average. Its competing phases and elements may have used any of our builds. Put on one zero, their energies agreed within 0.13 meV per atom in nine of ten, but about one magnetic run in fifty ended in another state."}, "notes": ["A learned potential took the relaxation's first steps, and DFT finished it. No distortion of lower symmetry was looked for, except any that an order of spins or orbitals brings, so the crystal may be unstable against one.", "The values with spin–orbit coupling rest on a further run, with no atom moved. All the others leave it out. In our tests on six compounds, our DFT code and VASP differed by 0.01 eV per atom on average in the coupling's effect on the formation energy.", "The hull is built from a list of measured and predicted phases of these elements, in the same method. Most of those were relaxed by a learned potential and then loosely by DFT, which in a few left the potential's cell as it was.", "In our tests the cohesive energies of 22 transition metals missed by 0.4 eV per atom on average, and a compound carries its elements' errors in proportion.", "The states at the Fermi level are averaged over about 0.1 eV.", "A label such as Mg1 counts that element's sites, in the structure's order.", "The formation energy is relative to hcp Sc (ferromagnetic in r²SCAN, unlike the real metal; the moments lower that metal by about 40 meV per Sc atom), hcp Mg and fcc Au.", "Our list of phases has no other structure of this formula, so none was compared."], "values": {"formation_energy_eV_per_atom": -0.654, "energy_above_hull_meV_per_atom": 13, "cohesive_energy_eV_per_atom": 3.41, "band_gap_eV": 0.0, "states_at_fermi_level_per_eV_per_atom": 0.35, "unenhanced_sommerfeld_coefficient_mJ_per_K2_per_mol_of_atoms": 0.82, "density_g_per_cm3": 10.44, "volume_Å3_per_atom": 17.88, "magnetic_order": "none", "formation_energy_with_spin_orbit_eV_per_atom": -0.669, "band_gap_with_spin_orbit_eV": 0.0, "states_at_fermi_level_with_spin_orbit_per_eV_per_atom": 0.35, "dimensions_of_bonding": 3, "is_polar": false, "nearest_neighbours_Å": {"Mg–Au": 2.84, "Sc–Au": 2.85}, "neighbours": {"Sc": "8 Au (4 at 2.85 and 4 at 2.86 Å) and 6 Mg (2 at 3.29 and 4 at 3.30 Å)", "Mg1": "8 Au (4 at 2.85 and 4 at 2.86 Å), 4 Mg at 3.29 Å and 2 Sc at 3.29 Å", "Mg2": "8 Au (6 at 2.85 and 2 at 2.86 Å) and 6 Mg (4 at 3.29 and 2 at 3.30 Å)", "Mg3": "8 Au (2 at 2.84, 2 at 2.85 and 4 at 2.86 Å), 4 Mg (2 at 3.29 and 2 at 3.30 Å) and 2 Sc at 3.30 Å", "Au1": "6 Mg (4 at 2.85 and 2 at 2.86 Å), 2 Sc at 2.85 Å and 6 Au (1 at 3.28 and 5 at 3.30 Å)", "Au2": "7 Mg (1 at 2.84, 3 at 2.85 and 3 at 2.86 Å), 1 Sc at 2.86 Å and 6 Au at 3.28 to 3.31 Å"}, "lowest_mixture_of_other_formulas": [{"formula": "MgAu", "space_group": "Pm-3m", "share_of_atoms": 0.667, "formation_energy_eV_per_atom": -0.61, "structure_is_from": "the Materials Project"}, {"formula": "ScMgAu2", "space_group": "Fm-3m", "share_of_atoms": 0.333, "formation_energy_eV_per_atom": -0.781, "structure_is_from": "the Materials Project"}], "energy_above_that_mixture_meV_per_atom": 13}, "structure": {"cell": {"a": 4.665, "b": 6.586, "c": 13.963}, "sites": [["Sc", "2a", 0, 0, 0], ["Mg", "2d", 0.5, 0, 0.5], ["Mg", "4i", 0, 0, 0.3336], ["Mg", "4j", 0.5, 0, 0.1668], ["Au", "4h", 0, 0.2508, 0.5], ["Au", "8l", 0, 0.2511, 0.1668]], "relaxed_in": "r²SCAN", "before_relaxation": {"source": "a calculated one from the Alexandria database", "space_group": "Immm", "cell": {"a": 4.693, "b": 6.689, "c": 14.042}, "sites": [["Sc", "2a", 0, 0, 0], ["Mg", "2d", 0.5, 0, 0.5], ["Mg", "4i", 0, 0, 0.333], ["Mg", "4j", 0.5, 0, 0.1667], ["Au", "4h", 0, 0.2503, 0.5], ["Au", "8l", 0, 0.2522, 0.1665]]}}, "notes_on_the_results": {"notes": ["The relaxed crystal is itself among the listed phases, one from Alexandria.", "No lower state came from starting with parallel or opposed spins."]}, "run_times": {"relaxation_and_ground_state": ["The learned potential PET-MAD, first guess at the structure, which DFT may not use (12 atoms): 19 s on 4 vCPUs (AMD EPYC).", "Our DFT code, r²SCAN single point, 7 runs (12 atoms): from 15 s (48 k-points, spin-polarised) to 25 s (144 k-points, spin-polarised, light settings) on 4 vCPUs (AMD EPYC), summing to 2.3 min.", "Our DFT code, r²SCAN single point, 5 runs: from 12 s (12 atoms, 432 k-points) to 29 s (24 atoms, 120 k-points, spin-polarised, light settings) on 16 vCPUs (AMD EPYC), summing to 1.7 min.", "Our DFT code, r²SCAN relaxation, 2 runs (12 atoms, 5 steps): 13 s (200 k-points) and 18 s (432 k-points) on 16 vCPUs (AMD EPYC).", "Our DFT code, r²SCAN single point with band energies (12 atoms, 192 k-points, bands at 175 k-points): 15 s on 16 vCPUs (AMD EPYC).", "Our DFT code, r²SCAN single point with density of states (12 atoms, 135 k-points, 1,080-point k-mesh for the density of states): 8 s on 16 vCPUs (AMD EPYC).", "Our DFT code, r²SCAN+SOC single point with density of states (12 atoms, 135 k-points, 1,080-point k-mesh for the density of states): 39 s on 16 vCPUs (AMD EPYC).", "Together these used 62 vCPU-minutes."]}}